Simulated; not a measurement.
{"title": "Next cycle's ligand exchange, on α-cristobalite SiO₂(101) with 4.9 single silanols per nm²: first GaMe₃ binds at O–H and loses Me as CH₄; then H₂O replaces the grafted group's Me with OH, releasing CH₄ (twice); and in this step InMe₃ binds at the grafted group's O–H and loses Me as CH₄", "sort": "next cycle's ligand exchange", "process": "Steps of this sort occur in a precursor's half-cycle of atomic layer deposition. These molecules and this surface are one of many combinations that were calculated for comparison, and need not be a working process.", "equation": "Ga–O–H* + InMe₃ → Ga–O–InMe₂* + CH₄", "notation": "A star marks what is bound to the surface. The atoms before a grafted atom count the surface's hydrogens that its ligands have taken, and it may be bonded to more. Me is methyl.", "surface": "α-cristobalite SiO₂(101) with 4.9 single silanols per nm², carrying the product of O–H* + GaMe₃ → O–GaMe₂* + CH₄, and then of O–GaMe₂* + H₂O → O–GaMe(OH)* + CH₄, and then of O–GaMe(OH)* + H₂O → O–Ga(OH)₂* + CH₄. As first prepared, its Ga atom was bonded to one O and one OH of the face's own", "molecules": ["GaMe₃, trimethylgallium (TMGa)", "H₂O, water", "InMe₃, trimethylindium (TMIn)", "CH₄, methane"], "series": [{"series": "on α-cristobalite SiO₂(101) with 4.9 single silanols per nm²: first GaMe₃ binds at O–H and loses Me as CH₄; then H₂O replaces the grafted group's Me with OH, releasing CH₄ (twice); and in this step MMe₃ binds at the grafted group's O–H and loses Me as CH₄", "what_changes": "the central atom M", "here": "In"}, {"series": "on α-cristobalite SiO₂(101) with 4.9 single silanols per nm², at a grafted M–OH: InMe₃ binds at O–H and loses Me as CH₄", "what_changes": "the hydroxide or amide that is grafted beneath", "here": "Ga(OH)₂"}], "method": {"slab": "The slab was cut from the bulk crystal, with two sheets of tetrahedra. Its lowest layers are held at the bulk's places, and their cut bonds are capped with H. Its top was annealed with the learned potential PET-MAD-S 1.6, and r²SCAN+rVV10 then chose among several forms. The cell has r²SCAN+rVV10's own lattice constants. For this record DFT relaxed all but the 40 held atoms of the slab's 116 (GaSi₃₂H₁₇O₆₆), in a periodic cell of 12.86 by 12.86 Å at 99° (1.63 nm²) that is 27.5 Å high. Any DFT that went into making the slab beforehand, as for its lattice constants, was done in our DFT code, another plane-wave PAW code.", "dft": "Plane-wave PAW DFT in VASP 6.6.1, with a cutoff of 500 eV, the Γ point alone, Gaussian smearing of 0.01 eV and a dipole correction. Each gas is one molecule in a box, at the same cutoff. The PAW datasets are VASP's C_GW_new, Ga_d, H_GW, In_d, O_GW_new and Si, whose projectors are applied in real space on slabs. Structures were converged on r²SCAN+rVV10's own forces, to 0.03 eV/Å unless a doubt says otherwise, by our optimiser, in which a learned potential only chooses the next point. Each energy is then a single point from a fresh start, with its total moment held at a whole number. Where a closed shell on a slab had orbitals that polarise easily, or a narrow gap, a start with opposed moments was tried too, and a triplet if that won, if the gap was narrow or, in r²SCAN+rVV10, if one atom had filled and empty levels close together. A molecule with a small gap was tried at other total moments. Other methods began from r²SCAN+rVV10's moments, and on a slab kept an open shell's total. The lowest state is given, and that search can miss a lower one. The values in HSE06-D3(BJ), rev-vdW-DF2 and RPBE are such single points on r²SCAN+rVV10's structures, and not those methods' own minima or saddles. RPBE has no dispersion term, so can put a state that dispersion binds, as it does a large adsorbed molecule, far too high. Short launches in RPBE start each run, seed its spins, and print the charges of r²SCAN+rVV10's orbitals, which they then hold still. Their energies and forces, of which VASP can warn, aren't used.", "search": "Paths were searched with the potential PET-MAD (PET-MAD-S 1.6, learned from r²SCAN without spin), with D3(BJ) added. From 6 choices of reacting atoms it relaxed 224 poses with the bonds half made, tried to climb from 32 of them to saddles, and drove the bonds from 20 other starts, and found 52 paths, repeats included. The choices were of these sorts: at an OH bonded to one Ga, with that group's own hydrogen; at an OH bonded to one Ga, with the proton of a neighbour, an OH bonded to one Ga. A second learned potential made 176 further searches for saddles and relaxed 200 poses of the adsorbed gas. The path that is given began as the second potential's proposal. 10 of the lowest paths were then tried in DFT. The record gives one that runs downhill from the gas if there is one, and otherwise the lowest, preferring those without side reactions. Each saddle has a negative curvature in DFT, and was followed down on both sides. A lower path, or another reaction altogether, may exist. Any barrier between the gas and the path's start wasn't searched for in DFT.", "zero_point_terms": "They are harmonic, from the vibrations of 18 atoms at and around the reacting bonds, with all the others held. Each is for r²SCAN+rVV10's own states, and needn't suit a method whose value is between others. DFT's are from central differences of 0.03 Å, which soften the turning of an X–H, so that a free H₂'s or HF's reads up to about 200i cm⁻¹. "}, "known_errors": ["This sort of step missed our check against measurements. Against 4 measured apparent activation energies, of silanes with silica's OH and of water with Al–CH₃, with zero-point terms added, r²SCAN+rVV10 was off by 0.27 eV on average (31% of their mean size), and too low in 2. On the same structures the error was 0.26 eV (30%) in HSE06-D3(BJ), 0.28 eV (33%) in rev-vdW-DF2, 0.48 eV (56%) in RPBE. Of 5 differences over 0.3 eV between those cases, r²SCAN+rVV10 had the right sign in 3, and was off by 0.45 eV (55%) on average. One reference was measured in supercritical CO₂, and one is our slope through two measured rates. No barrier of a metal precursor, or on a nitride, was checked. As a rough test of energies, one molecule's ligand exchanges in r²SCAN+rVV10 released this share of a whole cycle's measured heat, which includes the film's condensation: 72% for Al₂O₃. These checks, and any counts of repeated searches, are from calculations in our DFT code, another code. On our DFT code's structures for 81 cases, VASP's barriers and energies differed from that code's by a mean 0.016 eV in r²SCAN+rVV10 (1.4% of their mean size), by 0.009 eV or less in HSE06-D3(BJ) and RPBE (under 1%), and by 0.031 eV in rev-vdW-DF2 (3%). In the 38 quickest of 64 cases that were repeated whole, r²SCAN+rVV10's values differed by a median 0.013 eV (1%). But three of those searches ended with another path or site, and had values up to fourfold, or 1.5 eV, apart.", "In 97 random steps of this kind, searched with one potential, a second search with twice the tries found a path more than 0.1 eV lower, or one with no barrier, in 16, where barriers averaged 0.9 eV. Three slower ones hadn't ended, and neither search can find a mechanism that wasn't among its routes.", "In our DFT code, a finer k-mesh moved barriers and reaction energies by under 0.01 eV on average (under 1%), and by 0.17 eV at most.", "Energies are electronic ones, extrapolated to no smearing, with no zero-point, thermal or entropy terms and no spin–orbit coupling. They hold for this slab and coverage, and the slab's size wasn't varied for this case."], "doubts": ["Some of these results are doubtful; see the notes after them."], "reacting_bonds": {"site_and_mechanism": "at an OH bonded to one Ga, with the proton of a neighbour, an OH bonded to one Ga", "bonds_to_form": ["H116–C122", "In117–O111"], "bonds_to_break": ["O114–H116", "In117–C122"], "pairs_that_the_search_drew_together": ["H113–O114"], "bonds_free_to_break_or_stay": ["O111–H113"]}, "outcome": "One saddle was found on the path.", "values": [{"quantity": "barrier", "definition": "The energy of the saddle less that of the path's start.", "eV": {"r²SCAN+rVV10": 0.39, "HSE06-D3(BJ)": 0.47, "rev-vdW-DF2": 0.36, "RPBE": 0.49}, "agreement": "The slab's 3 methods with dispersion span 0.11 eV, or 28% of r²SCAN+rVV10's value.", "zero_point_term_to_add_eV": {"r²SCAN+rVV10": -0.11}}, {"quantity": "saddle's energy from the gas"}, {"quantity": "reverse barrier", "definition": "The energy of the saddle less that of the path's end.", "eV": {"r²SCAN+rVV10": 1.23, "HSE06-D3(BJ)": 1.22, "rev-vdW-DF2": 1.19, "RPBE": 1.04}, "agreement": "The slab's 3 methods with dispersion span 0.04 eV, or 3% of r²SCAN+rVV10's value.", "zero_point_term_to_add_eV": {"r²SCAN+rVV10": -0.14}}, {"quantity": "adsorption energy"}, {"quantity": "reaction energy"}, {"quantity": "reaction energy to the lowest product found"}, {"quantity": "reaction energy before anything leaves"}, {"quantity": "desorption energy of what leaves", "definition": "The energy of the products apart less that of the path's end. It includes the surface's relaxation afterwards, and no barrier to it was searched for.", "eV": {"r²SCAN+rVV10": 0.03, "HSE06-D3(BJ)": -0.02, "rev-vdW-DF2": -0.03, "RPBE": -0.38}, "agreement": "The slab's 3 methods with dispersion lie on both sides of zero, and span 0.06 eV.", "zero_point_term_to_add_eV": {"r²SCAN+rVV10": -0.05}}], "rate_constants": {"about": "log₁₀ of rates in s⁻¹ over one saddle at one site, by harmonic transition-state theory. Each takes its method's energies, and r²SCAN+rVV10's quantum vibrations of the atoms that the zero-point terms cover, with those under 50 cm⁻¹ raised to that. The spread is that of the methods with dispersion. It isn't the whole error, since tunnelling, other paths, anharmonic motion and the other atoms' entropy are left out. None is given where a barrier is too low for the theory, or from a molecule that the method binds by under 3kT. They haven't been checked against measurements, and aren't rates of growth or etching.", "tables": [{"of": "From the gas over the saddle. It's for a free site and an ideal gas at 1 Torr, and holds while adsorbed molecules mostly desorb again. None is given where they would mostly fill the site.", "rates": [{"celsius": 400, "log10_per_second": {"r²SCAN+rVV10": null, "HSE06-D3(BJ)": null, "rev-vdW-DF2": 4.2, "RPBE": -1.9}}]}, {"of": "From the path's start over the saddle. The molecule can desorb instead, so this doesn't rank gases by how readily they react.", "rates": [{"celsius": 100, "log10_per_second": {"r²SCAN+rVV10": 9.0, "HSE06-D3(BJ)": 7.9, "rev-vdW-DF2": 9.5, "RPBE": 7.7}, "spread_in_decades": 1.6}, {"celsius": 200, "log10_per_second": {"r²SCAN+rVV10": 9.8, "HSE06-D3(BJ)": 9.0, "rev-vdW-DF2": 10.2, "RPBE": null}, "spread_in_decades": 1.2}, {"celsius": 300, "log10_per_second": {"r²SCAN+rVV10": 10.4, "HSE06-D3(BJ)": 9.7, "rev-vdW-DF2": 10.7, "RPBE": null}, "spread_in_decades": 1.0}, {"celsius": 400, "log10_per_second": {"r²SCAN+rVV10": 10.7, "HSE06-D3(BJ)": 10.1, "rev-vdW-DF2": 11.0, "RPBE": null}, "spread_in_decades": 0.9}]}]}, "notes": ["In the search for the lowest product the protons around the graft could move. So its bridging O usually keeps an H, with a neighbouring group having lost one instead, and the graft can gain a further bond to the surface. The equation shows neither.", "HSE06-D3(BJ)'s exact exchange is on VASP's coarser grid (PRECFOCK = Fast). "], "states": {"about": "All of these are r²SCAN+rVV10's, unless a key names another method. An atom's number is its place in the cell, and a bonded neighbour is any atom within about 1.3 times the sum of the covalent radii, which at a saddle can be a mere contact. Energies count from the surface before the step, with any arriving gas far away. An imaginary wavenumber is from DFT's curvature along a direction that the optimiser's model gave, so its size is roughly a lower limit. Stiff vibrations are the harmonic ones above 1300 cm⁻¹, of the atoms around the reacting bonds alone. A slab's gap and edges are those of the whole thin slab at its k-points, surface states and underside included, so they aren't the material's own. Where a molecule has no bound empty level, its LUMO is a state of its box. The dipole is the whole cell's, and is positive where its positive end is on top. Bader's charges are from VASP's smooth valence density, in basins that critic2 found, and in tests lay up to 0.23 e from those of our DFT code (about 6% of Si's, and 10% of H's). ", "in_order": [{"state": "the surface before the step", "is": "a minimum", "lengths_Å": {"O114–H116": 0.97, "H113–O114": 3.76, "O111–H113": 0.96}, "stiff_vibrations_per_cm": [3757, 3808], "bonded_neighbours_Å": {"O111": "H113 0.96, Ga110 1.80", "H113": "O111 0.96", "O114": "H116 0.97, H115 0.99, Ga110 2.02", "H116": "O114 0.97"}, "bader_charges_e": {"O111": -1.26, "H113": 0.63, "O114": -1.3, "H116": 0.7}, "gap_eV": {"r²SCAN+rVV10": 6.08, "HSE06-D3(BJ)": 7.13}, "band_edges_from_the_vacuum_eV": {"r²SCAN+rVV10": {"highest_filled": -7.74, "lowest_empty": -1.67}, "HSE06-D3(BJ)": {"highest_filled": -8.66, "lowest_empty": -1.54}}, "dipole_e_Å": 0.18}, {"state": "the arriving gas", "is": "a molecule of InC₃H₉", "lengths_Å": {"In117–C122": 2.17}, "bonded_neighbours_Å": {"In117": "C118 2.17, C122 2.17, C126 2.17", "C122": "H123 1.09, H124 1.09, H125 1.09, In117 2.17"}, "bader_charges_e": {"In117": 1.19, "C122": -0.28}, "homo_lumo_gap_eV": {"r²SCAN+rVV10": 4.72, "HSE06-D3(BJ)": 5.37}}, {"state": "the path's start", "is": "a minimum", "energy_eV": -1.07, "lengths_Å": {"H116–C122": 2.35, "In117–O111": 2.33, "O114–H116": 0.97, "In117–C122": 2.2, "H113–O114": 3.37, "O111–H113": 0.96}, "bonded_neighbours_Å": {"O111": "H113 0.96, Ga110 1.82, In117 2.33", "H113": "O111 0.96", "O114": "H116 0.97, H115 1.00, Ga110 1.96", "H116": "O114 0.97", "In117": "C118 2.17, C126 2.20, C122 2.20, O111 2.33", "C122": "H125 1.09, H124 1.10, H123 1.10, In117 2.20"}, "bader_charges_e": {"O111": -1.27, "H113": 0.63, "O114": -1.35, "H116": 0.7, "In117": 1.3, "C122": -0.34, "sum over the atoms from the gas": 0.0}, "gap_eV": {"r²SCAN+rVV10": 4.27, "HSE06-D3(BJ)": 5.0}, "dipole_e_Å": 0.06}, {"state": "the saddle", "is": "a saddle", "energy_eV": -0.68, "lengths_Å": {"H116–C122": 1.48, "In117–O111": 2.3, "O114–H116": 1.18, "In117–C122": 2.37, "H113–O114": 3.13, "O111–H113": 0.96}, "angles_deg": {"O114–H116–C122": 170, "In117–C122–H116": 78, "C122–In117–O111": 108, "H113–O111–In117": 111}, "imaginary_wavenumber_per_cm": 896, "bonded_neighbours_Å": {"O111": "H113 0.96, Ga110 1.86, In117 2.30", "H113": "O111 0.96", "O114": "H115 0.98, H116 1.18, Ga110 1.88", "H116": "O114 1.18", "In117": "C118 2.16, C126 2.16, C122 2.37, O111 2.30", "C122": "H124 1.09, H123 1.10, H125 1.10, In117 2.37"}, "bader_charges_e": {"O111": -1.27, "H113": 0.63, "O114": -1.29, "H116": 0.53, "In117": 1.34, "C122": -0.46}, "gap_eV": {"r²SCAN+rVV10": 4.98, "HSE06-D3(BJ)": 5.67}, "dipole_e_Å": 0.44}, {"state": "the path's end", "is": "a minimum", "energy_eV": -1.91, "lengths_Å": {"H116–C122": 1.09, "In117–O111": 2.26, "O114–H116": 3.81, "In117–C122": 3.47, "H113–O114": 3.2, "O111–H113": 0.96}, "bonded_neighbours_Å": {"O111": "H113 0.96, Ga110 1.90, In117 2.26", "H113": "O111 0.96", "O114": "H115 0.97, Ga110 1.78", "H116": "C122 1.09", "In117": "C126 2.13, C118 2.14, O111 2.26, O98 2.33", "C122": "H124 1.09, H116 1.09, H123 1.09, H125 1.09"}, "bader_charges_e": {"O111": -1.28, "H113": 0.63, "O114": -1.28, "H116": 0.0, "In117": 1.39, "C122": -0.03}, "gap_eV": {"r²SCAN+rVV10": 5.17, "HSE06-D3(BJ)": 5.91}, "dipole_e_Å": 0.38, "other_bonds_since_the_reactants": "O98–In117 formed"}, {"state": "the surface after the step", "is": "a minimum", "lengths_Å": {"In117–O111": 2.26, "H113–O114": 2.88, "O111–H113": 0.96}, "bonded_neighbours_Å": {"O111": "H113 0.96, Ga110 1.90, In117 2.26", "H113": "O111 0.96", "O114": "H115 0.97, Ga110 1.78", "In117": "C118 2.14, C126 2.14, O111 2.26, O98 2.27"}, "bader_charges_e": {"O111": -1.28, "H113": 0.63, "O114": -1.28, "In117": 1.39}, "gap_eV": {"r²SCAN+rVV10": 5.14, "HSE06-D3(BJ)": 5.84}, "band_edges_from_the_vacuum_eV": {"r²SCAN+rVV10": {"highest_filled": -6.61, "lowest_empty": -1.46}, "HSE06-D3(BJ)": {"highest_filled": -7.13, "lowest_empty": -1.3}}, "dipole_e_Å": 0.34, "other_bonds_since_the_reactants": "O98–In117 formed"}, {"state": "the leaving gas", "is": "a molecule of CH₄", "lengths_Å": {"H116–C122": 1.09}, "bonded_neighbours_Å": {"H116": "C122 1.09", "C122": "H116 1.09, H123 1.09, H125 1.09, H124 1.09"}, "bader_charges_e": {"H116": 0.0, "C122": 0.05}, "homo_lumo_gap_eV": {"r²SCAN+rVV10": 9.68, "HSE06-D3(BJ)": 10.15}}]}, "structures": {"about": "Positions in Å of the reacting groups and the atoms that hold them, with the vacuum along +z. The slab is periodic in its plane, so two bonded atoms may be printed a cell apart. The minima and saddles are r²SCAN+rVV10's.", "the path's start": "O98 1.56 11.28 13.81; Ga110 3.05 11.25 14.83; O111 2.45 11.98 16.38; H113 3.10 12.24 17.04; O114 3.35 9.37 15.29; H115 4.00 8.84 14.73; H116 2.55 8.85 15.48; In117 0.35 11.34 17.16; C118 0.78 11.80 19.24; H119 -0.09 11.59 19.87; H120 1.03 12.86 19.36; H121 1.61 11.20 19.60; C122 0.44 9.26 16.44; H123 1.23 8.69 16.94; H124 0.57 9.23 15.35; H125 -0.49 8.74 16.65; C126 -0.88 12.68 15.93; H127 -0.61 13.72 16.13; H128 -0.70 12.41 14.88; H129 -1.94 12.53 16.16", "the saddle": "O98 1.62 11.31 13.75; Ga110 3.10 11.16 14.79; O111 2.38 12.08 16.24; H113 2.99 12.20 16.98; O114 3.10 9.43 15.53; H115 3.57 8.77 14.99; H116 1.96 9.20 15.74; In117 0.51 10.92 16.88; C118 1.08 10.62 18.93; H119 0.35 9.99 19.45; H120 1.16 11.57 19.47; H121 2.05 10.11 18.97; C122 0.53 8.82 15.78; H123 1.01 7.84 15.71; H124 0.06 9.02 14.81; H125 -0.28 8.61 16.50; C126 -0.97 12.06 15.79; H127 -1.32 12.90 16.40; H128 -0.47 12.42 14.90; H129 -1.82 11.44 15.51", "the path's end": "O98 1.55 11.03 14.07; Ga110 3.28 10.97 14.94; O111 2.50 12.22 16.15; H113 2.95 12.25 17.00; O114 3.44 9.37 15.70; H115 4.06 8.82 15.19; H116 -0.18 8.19 15.57; In117 0.47 11.23 16.13; C118 0.91 9.73 17.58; H119 0.00 9.23 17.91; H120 1.37 10.22 18.44; H121 1.62 9.02 17.15; C122 -1.22 8.32 15.26; H123 -1.73 7.37 15.36; H124 -1.26 8.66 14.23; H125 -1.72 9.05 15.90; C126 -1.02 12.66 15.57; H127 -1.41 13.14 16.47; H128 -0.51 13.37 14.93; H129 -1.82 12.14 15.05"}, "notes_on_the_results": {"doubts": ["The search met a form of the surface 0.37 eV below the one that it began from, and energies count from the lower. A state that doesn't share that form may be too high by about as much."]}, "run_times": ["search for the lowest product with the learned potential PET-MAD and D3(BJ), 4 runs (121 to 129 atoms): 587 to 689 s each on 16 vCPUs (AMD EPYC).", "first guesses at the step's saddles with the learned potential PET-MAD and D3(BJ), 4 runs (121 to 129 atoms): 324 to 712 s each on 16 vCPUs (AMD EPYC, Intel Xeon).", "relaxations with a learned potential, and not DFT, 5 runs (116 to 129 atoms): 31 to 81 s each on one shared H100.", "checks of the proposed structures with the learned potential PET-MAD and D3(BJ), 5 runs (121 to 129 atoms): 41 to 316 s each on 8 vCPUs (AMD EPYC, Intel Xeon).", "r²SCAN+rVV10 relaxation in VASP, with the learned potential PET-MAD choosing the steps, 28 runs (112 to 129 atoms): 328 to 1,668 s each on 32 vCPUs (AMD EPYC, Intel Xeon).", "r²SCAN+rVV10 single point in VASP, after a rough start in RPBE, 31 runs (112 to 129 atoms): 240 to 613 s each on 32 vCPUs (AMD EPYC, Intel Xeon).", "r²SCAN+rVV10 relaxation of a molecule in VASP, with the learned potential PET-MAD choosing the steps, 5 runs (3 to 13 atoms): 92 to 1,842 s each on 8 vCPUs (AMD EPYC, Intel Xeon).", "r²SCAN+rVV10 single point of a molecule in VASP, after a rough start in RPBE, 5 runs (3 to 13 atoms): 74 to 241 s each on 8 vCPUs (AMD EPYC, Intel Xeon).", "search for the step's paths with the learned potential PET-MAD and D3(BJ) (129 atoms): 5,004 s on 16 vCPUs (AMD EPYC).", "searches for saddles and their ends with a learned potential, and not DFT, 3 runs (129 atoms): 40 to 146 s each on one shared H100.", "turning groups about their bonds, with no energies: 4 s on 4 vCPUs (Intel Xeon).", "r²SCAN+rVV10 search for saddles and their ends in VASP, with the learned potential PET-MAD choosing the steps (129 atoms): 10,834 s on 32 vCPUs (AMD EPYC).", "relaxations with the learned potential PET-MAD and D3(BJ) (124 atoms): 193 s on 16 vCPUs (Intel Xeon).", "rev-vdW-DF2 single point in VASP, after a rough start in RPBE, 6 runs (116 to 129 atoms): 288 to 444 s each on 16 vCPUs (AMD EPYC, Intel Xeon).", "RPBE single point in VASP, after a rough start in RPBE, 6 runs (116 to 129 atoms): 201 to 247 s each on 16 vCPUs (AMD EPYC, Intel Xeon).", "HSE06-D3(BJ) single point in VASP, after a rough start in RPBE, 6 runs (116 to 129 atoms): 514 to 888 s each on 32 vCPUs (AMD EPYC, Intel Xeon).", "rev-vdW-DF2 single point of a molecule in VASP, after a rough start in RPBE, 2 runs (5 to 13 atoms): 40 to 94 s each on 8 vCPUs (Intel Xeon).", "RPBE single point of a molecule in VASP, after a rough start in RPBE, 2 runs (5 to 13 atoms): 17 to 39 s each on 8 vCPUs (AMD EPYC, Intel Xeon).", "HSE06-D3(BJ) single point of a molecule in VASP, after a rough start in RPBE, 2 runs (5 to 13 atoms): 26 to 58 s each on 8 vCPUs (Intel Xeon).", "r²SCAN+rVV10 force constants by finite differences in VASP, 5 runs (116 to 129 atoms): 3,650 to 33,386 s each on 32 vCPUs (AMD EPYC, Intel Xeon).", "r²SCAN+rVV10 force constants by finite differences in VASP, 2 runs (5 to 13 atoms): 688 to 3,836 s each on 8 vCPUs (Intel Xeon)."]}